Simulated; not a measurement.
{"formula": "TlPb2CeBr8", "space_group": "P2/m", "property": "effective masses", "method": {"name": "r²SCAN+U without spin–orbit coupling or phonons, as the bare bands' conductivity masses, averaged over each edge's carriers at 300 K", "program": "The DFT code and BoltzTraP2 26.3.1"}, "notes": ["A carrier's mass is the harmonic mean over directions.", "The distance to the next band is the least at one k-point, among the states within 0.1 eV of the edge.", "A density-of-states mass is that of one band with both spins which would hold as many carriers.", "Spin–orbit coupling on its heavy atoms can change the masses markedly.", "The moments are held in their order, which a real crystal may have lost at 300 K. Another order, even of nearly the same energy, can halve or double a heavy mass.", "Values are capped at 50 mₑ. A heavier mass is only rough, and the interpolation's noise can make it far too light.", "These masses can depend strongly on the U, and with the same U two codes differed by a quarter in one of our tests. Real carriers in such a crystal may hop as small polarons, which are left out.", "Coordinates of k are in the reciprocal axes of the conventional cell.", "The remaining notes are on the crystal's structure and ground state.", "In our tests on UO₂, CeO₂ and CeF₃, the gap in r²SCAN+U was about 1 to 3 eV too narrow (against the measured gaps in Chen and Kaltsoyannis, J. Phys. Chem. C 126, 11426, 2022; Lukens et al., Chemical Science, 2023; and Itoh et al., Journal of Luminescence, 2009).", "With spin–orbit coupling a gap in r²SCAN+U is usually too narrow, so it needn't be nearer the real one than the gap without.", "r²SCAN+U can choose the wrong magnetic order, or give one to a crystal that really has none."], "caution": "Some of these results are doubtful; see the notes after them.", "values": {"electron_mass_mₑ": 23, "electron_masses_by_direction_mₑ": {"along [101]": 9.6, "at 4° from [10−1]": 40, "along b": "over 50"}, "electron_density_of_states_mass_mₑ": 11, "effective_density_of_conduction_states_at_300_K_per_cm3": 9.3e+20, "conduction_bottom_at": "zone-boundary point k = (0.5, 0.5, −0.5)", "distance_to_the_next_conduction_band_of_its_spin_eV": 0.0, "distance_to_the_conduction_bottom_of_the_other_spin_eV": 0.62, "hole_mass_mₑ": "over 50", "hole_masses_by_direction_mₑ": {"at 15° from the normal to the bc plane": "over 50", "at 15° from c": "over 50", "along b": "over 50"}, "hole_density_of_states_mass_mₑ": 19, "effective_density_of_valence_states_at_300_K_per_cm3": 2.1e+21, "valence_top_at": "zone-boundary point k = (0, 0.5, 0)", "distance_to_the_next_valence_band_of_its_spin_eV": 0.4, "distance_to_the_valence_top_of_the_other_spin_eV": 0.41}, "structure": {"cell": {"a": 6.908, "b": 9.245, "c": 7.244, "beta": 90.63}, "sites": [["Tl", "1a", 0, 0, 0], ["Pb", "2l", 0.5, 0.2454, 0.5], ["Ce", "1b", 0, 0.5, 0], ["Br", "2m", 0.2643, 0, 0.631], ["Br", "2n", 0.243, 0.5, 0.6659], ["Br", "4o", 0.2503, 0.275, 0.1534]], "relaxed_in": "r²SCAN+U (U = 1 eV on Ce)", "starting_structure": "a calculated one from the Alexandria database"}, "ground_state": {"method": "r²SCAN+U", "program": "dft", "energy_above_hull_meV_per_atom": 47, "magnetic_order": "ferromagnetic", "kind_of_order_is_decided_in_this_method": false}, "notes_on_the_results": {"notes": ["Electrons, whose edge lies at the zone-boundary point k = (0.5, 0.5, −0.5): 9.62 mₑ along [101], 40.3 at 4° from [10−1] and 300 along b, with a harmonic mean of 22.7. Their density-of-states mass, that of one band with both spins which would hold as many carriers as all their valleys do, is 11.1 mₑ. At the edge's own wavevector, the next band of its spin lies 0.05 eV higher. Among the states within 0.1 eV of the edge, that vertical distance falls to zero. The other spin's edge lies about 0.62 eV higher.", "The valence band comes within 0.02 eV of its top at the zone-boundary point k = (0.5, 0.5, −0.5) too.", "Holes, whose edge lies at the zone-boundary point k = (0, 0.5, 0): 17000 mₑ at 15° from the normal to the bc plane, 39000 at 15° from c and over 100000 along b, with a harmonic mean of 32000. Their band comes within 0.02 eV of that edge at the zone-boundary point k = (0.5, 0.5, −0.5), where the gap counts as direct. Their density-of-states mass, that of one band with both spins which would hold as many carriers as all their valleys do, is 19.0 mₑ. At the edge's own wavevector, the next band of its spin lies 0.41 eV lower. Among the states within 0.1 eV of the edge, that vertical distance falls to about 0.40 eV. The other spin's edge lies about 0.41 eV lower.", "HSE06 puts the conduction bottom at zone-boundary point k = (0.5, 0, 0), so the electrons' masses may differ from these.", "The gap of these bands, 2.09 eV, is well under HSE06's, 3.54, so their edges may be other states than the real ones, or have other shapes.", "The conduction band may be cerium's 4f, which r²SCAN misplaces.", "The interpolation failed our checks on a uniform k-mesh of 108 points, so these masses are from one of 320, with any finer points near the band edges.", "The remaining notes are on the crystal's structure and ground state.", "The magnetic order is undecided, since the lowest states are too close to rank with confidence."], "on_the_method": {"known_error": "We have no test on magnets or on bands as narrow as its electrons' and holes', whose masses depend strongly on the functional and the U, and whose real carriers often hop as small polarons."}}, "run_times": {"this_property": ["r²SCAN+U single point with band energies, 11 runs (12 atoms, 96 k-points, spin-polarised): from 87 s (bands at 185 k-points) to 5.8 min (bands at 608 k-points) on 16 vCPUs, summing to 39 min.", "BoltzTraP2, band interpolation and Boltzmann transport, 2 runs (12 atoms, 6 bands): 3 s (185 irreducible k-points) and 9 s (717 irreducible k-points) on 4 vCPUs (Intel Xeon).", "Together these used 10 vCPU-hours."]}}